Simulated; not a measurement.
{"material": "amorphous SiO₂/largely crystalline HfO₂ with an oxide layer of 75% Tc and 25% Ge", "family": "dipole layers between amorphous silica and largely crystalline hafnia", "design": {"dopant": "Ge", "codopant": "Tc", "share": 75}, "added_cations_1e14_per_cm2": {"Ge": 1.81, "Tc": 5.44}, "method": "Learned potentials made this structure. NEP89 quenched the two films, and PET-MAD relaxed them, and then, with every mass set to 25 u, melted the middle of the stack at 5000 K, held it at 3200 K for 4.5 ps, cooled it to 1400 K in 9 ps and then to 100 K, and relaxed it. r²SCAN at 500 eV (PAW, Γ point, dipole correction) then relaxed it for up to 12 steps, towards 0.12 eV/Å. Atoms tagged 0 stayed where the potentials put them, and those tagged 2 moved as one body. The undoped stacks' and crystalline oxides' values were calculated beforehand in the DFT code, with the same PAW files. A threshold shift is the vacuum step of a blank, which is the same stack with a layer of HfO₂, less this stack's. In trials with Tc alone, no chain of bonds joined the silica to the hafnia in 8 of 11 cells. The shift of such a cell is that of two separate faces with the oxide between them, and not of a bonded gate stack.", "check_against_measurements": "This method missed its check: for six elements, differences between mean shifts were 0.32 V off, where 0.25 was allowed and predicting no change gives 0.44. That supports a large change's direction, and not its size. The other quantities are unchecked. No measured shift was compared for Ge. No measured shift was compared for Tc.", "limits": "There is no silicon channel, gate metal or fixed charge, and the layer was put at the interface by hand. The potentials have no explicit long-range electrostatics. PET-MAD's energies favour large dipoles more than r²SCAN's do, so it probably exaggerates differences between layers. The slab's free faces can set its gap. The melt's height is fixed by an assumed volume for each oxide, which the added thickness mostly repeats.", "note": "This is one small glass. Its step scatters from glass to glass by 0.6 to 1.2 V, depending on the layer, so only the mean of many is a prediction. A state's shares are as the DFT code divides it among the atoms, and another division would give other shares.", "zero_of_the_shifts": "The blank only adds HfO₂ to HfO₂, which should shift nothing, yet its vacuum step lies 0.26 ± 0.05 V from that of the stack with no layer, for an unknown cause. So the zero of these shifts is unsure by about that much, and those from the blank were mostly more negative than the measured ones.", "r2SCAN": {"vacuum_step_hafnia_less_silica_eV": -1.137, "slab_gap_eV": 1.4, "highest_filled_state_shares": {"O": 0.95, "Si": 0.0, "Hf": 0.05, "Tc": 0.0, "Ge": 0.0}, "lowest_empty_state_shares": {"O": 0.47, "Si": 0.0, "Hf": 0.03, "Tc": 0.49, "Ge": 0.0}, "threshold_shift_V": -0.717, "largest_force_left_eV_per_angstrom": 0.457, "dopants": {"Ge": {"effective_coordination_number": 3.97, "oxygen_bond_angstrom": 1.754, "share_of_its_oxygens_on_Si": 0.38, "share_of_its_oxygens_on_Hf": 0.5}, "Tc": {"effective_coordination_number": 3.96, "oxygen_bond_angstrom": 1.726, "share_of_its_oxygens_on_Si": 0.12, "share_of_its_oxygens_on_Hf": 0.38}}, "Si_O_Si_bridges": 45, "oxygens_on_one_Si": 6, "O_O_bonds": 0}, "structure_from_the_learned_potentials": {"cell_angstrom": [10.5, 10.5, 32.0], "elements": "O O O O O O O O O O Si O O Si O Si O Si Si Si O O Si O Si Si O O O O O O O O O Si Si Si Si O O O O Si Si Si Si O O O O O O Si O Si Si Si O Si Si O O O Si O O O O O O O Hf O O Hf O O O Hf Hf O Hf O Hf Hf Hf Hf O Hf O O Hf O O O Hf Hf Hf O O O O O O O O O O O O Hf Hf O Hf Hf O O O Hf O O Hf O O O O O Hf O O O O O O Hf O O Hf O O O O Hf O O O O Tc O O Ge Ge O O Tc O O O O O O O Tc Tc O O O O O Tc O O O O Tc O", "tags": "000000101001100110010111001110000001011111110011010100101011101010111111111211222211112211212122112222211112221211221211111121212122122122112222111111111111111111111111111111111", "positions_angstrom": [[5.554, 1.892, 6.447], [6.562, 4.452, 5.939], [10.26, 9.547, 7.884], [0.335, 1.472, 9.003], [4.855, 10.169, 7.812], [3.696, 0.195, 5.471], [9.518, 4.656, 11.984], [0.95, 10.071, 5.558], [3.3, 7.532, 13.947], [6.982, 8.707, 7.912], [5.445, 3.518, 6.741], [10.149, 0.412, 16.754], [4.775, 1.094, 11.572], [2.313, 3.588, 6.375], [0.058, 5.784, 8.15], [3.523, 7.059, 9.737], [1.936, 9.198, 12.659], [0.138, 5.9, 6.536], [1.889, 1.726, 8.607], [3.399, 8.478, 12.604], [4.656, 7.613, 8.717], [1.353, 4.838, 10.386], [9.932, 6.74, 14.994], [8.025, 3.786, 9.876], [2.177, 0.62, 5.931], [10.296, 10.442, 9.213], [6.326, 5.746, 10.218], [1.994, 1.112, 12.001], [8.673, 2.121, 11.801], [8.821, 9.131, 5.854], [3.919, 3.954, 6.283], [5.776, 3.847, 8.331], [0.394, 7.495, 6.186], [2.238, 0.575, 7.539], [6.264, 9.827, 5.671], [5.652, 10.22, 11.647], [7.304, 8.705, 6.299], [3.31, 1.689, 11.233], [0.755, 6.136, 9.572], [10.031, 6.952, 13.385], [8.876, 0.087, 10.012], [7.008, 4.234, 12.23], [3.491, 7.859, 11.13], [2.806, 4.73, 11.118], [7.601, 5.665, 6.381], [6.919, 4.729, 9.135], [8.664, 0.514, 11.587], [4.775, 9.349, 12.722], [7.612, 5.646, 8.004], [3.785, 5.502, 10.086], [9.173, 5.46, 5.935], [10.011, 10.486, 12.388], [2.057, 3.175, 7.922], [10.387, 9.056, 6.342], [0.872, 9.824, 10.291], [5.102, 0.3, 6.327], [6.582, 5.768, 11.817], [5.566, 8.991, 8.677], [10.221, 6.811, 10.66], [1.053, 10.281, 11.849], [8.332, 3.644, 11.48], [7.103, 7.134, 5.844], [3.367, 3.268, 11.4], [1.957, 2.213, 5.508], [9.446, 6.296, 12.005], [1.336, 4.87, 6.025], [5.744, 9.496, 10.199], [7.882, 6.734, 12.013], [2.818, 5.376, 12.611], [1.996, 7.12, 9.162], [3.029, 1.445, 9.678], [7.206, 10.477, 12.095], [2.938, 4.585, 22.422], [10.278, 3.031, 15.912], [8.284, 7.028, 22.752], [1.327, 7.147, 24.997], [1.226, 7.53, 18.508], [5.146, 4.278, 22.108], [8.326, 5.781, 26.473], [10.077, 4.482, 26.101], [4.829, 1.898, 25.0], [4.829, 5.778, 26.469], [9.955, 5.562, 22.389], [8.615, 1.702, 22.978], [7.856, 5.017, 19.114], [5.151, 2.575, 20.9], [6.575, 9.73, 26.099], [6.579, 4.485, 26.1], [4.753, 3.737, 13.72], [6.173, 10.488, 22.428], [6.575, 8.258, 24.707], [9.211, 7.854, 15.923], [1.326, 1.896, 25.001], [3.047, 6.155, 21.318], [1.325, 8.587, 26.522], [8.325, 0.529, 26.476], [3.025, 0.735, 22.349], [8.235, 8.129, 20.834], [10.075, 9.732, 26.1], [3.078, 3.008, 24.715], [10.077, 3.008, 24.714], [8.324, 8.588, 26.519], [4.83, 3.338, 26.526], [0.986, 4.386, 22.449], [1.936, 1.397, 15.545], [4.943, 1.616, 22.929], [10.126, 6.984, 20.733], [4.823, 0.529, 26.472], [10.077, 8.258, 24.71], [3.077, 8.259, 24.71], [1.286, 1.622, 22.966], [8.326, 7.146, 24.994], [2.971, 7.952, 22.249], [1.44, 9.132, 15.435], [4.826, 7.146, 24.995], [3.078, 4.482, 26.102], [1.643, 9.738, 22.06], [1.327, 5.777, 26.47], [1.267, 7.119, 22.964], [6.498, 5.717, 22.413], [8.994, 5.378, 15.163], [9.747, 5.738, 18.019], [10.22, 0.404, 22.36], [2.373, 3.501, 17.366], [8.328, 3.339, 26.526], [6.835, 1.432, 21.167], [10.074, 5.729, 24.514], [4.845, 10.227, 18.271], [8.327, 1.895, 25.001], [4.372, 9.541, 22.721], [1.326, 3.336, 26.529], [3.069, 0.48, 24.515], [8.532, 9.665, 22.035], [3.077, 5.731, 24.515], [10.072, 0.48, 24.516], [5.338, 6.979, 16.866], [4.826, 8.586, 26.523], [6.574, 0.48, 24.515], [8.452, 2.746, 21.279], [6.343, 9.136, 20.738], [1.324, 0.528, 26.474], [6.578, 5.73, 24.512], [6.579, 3.009, 24.712], [3.075, 9.733, 26.1], [8.224, 4.413, 22.568], [5.458, 6.026, 15.094], [3.084, 5.137, 15.223], [7.27, 6.288, 17.565], [0.414, 6.25, 19.211], [4.48, 0.518, 20.732], [3.272, 8.741, 20.235], [8.049, 7.897, 17.255], [2.301, 7.596, 15.426], [1.53, 5.037, 19.431], [2.115, 0.021, 17.913], [4.209, 5.281, 13.953], [3.161, 2.766, 21.482], [8.013, 3.645, 17.414], [4.735, 5.112, 17.705], [5.279, 6.238, 12.589], [8.602, 8.392, 18.839], [7.138, 6.368, 20.514], [4.474, 2.606, 18.948], [8.764, 3.707, 15.836], [1.287, 0.143, 16.453], [3.466, 7.61, 16.672], [5.227, 7.721, 18.892], [6.849, 3.619, 20.038], [9.386, 4.53, 20.329], [0.943, 6.499, 15.518], [4.039, 3.499, 17.512], [4.718, 2.717, 16.196], [9.905, 1.515, 20.783], [7.832, 2.821, 14.779], [4.934, 6.985, 22.9], [4.816, 9.27, 19.625], [6.574, 8.546, 16.597]]}, "structure_after_r2SCAN": {"cell_angstrom": [10.5, 10.5, 32.0], "elements": "O O O O O O O O O O Si O O Si O Si O Si Si Si O O Si O Si Si O O O O O O O O O Si Si Si Si O O O O Si Si Si Si O O O O O O Si O Si Si Si O Si Si O O O Si O O O O O O O Hf O O Hf O O O Hf Hf O Hf O Hf Hf Hf Hf O Hf O O Hf O O O Hf Hf Hf O O O O O O O O O O O O Hf Hf O Hf Hf O O O Hf O O Hf O O O O O Hf O O O O O O Hf O O Hf O O O O Hf O O O O Tc O O Ge Ge O O Tc O O O O O O O Tc Tc O O O O O Tc O O O O Tc O", "tags": "000000101001100110010111001110000001011111110011010100101011101010111111111211222211112211212122112222211112221211221211111121212122122122112222111111111111111111111111111111111", "positions_angstrom": [[5.554, 1.892, 6.447], [6.562, 4.452, 5.939], [10.26, 9.547, 7.884], [0.335, 1.472, 9.003], [4.855, 10.169, 7.812], [3.696, 0.195, 5.471], [9.553, 4.646, 11.941], [0.95, 10.071, 5.558], [3.397, 7.541, 13.966], [6.982, 8.707, 7.912], [5.445, 3.518, 6.741], [10.357, 0.699, 16.47], [4.791, 1.108, 11.543], [2.313, 3.588, 6.375], [0.058, 5.784, 8.15], [3.536, 7.052, 9.744], [1.937, 9.152, 12.662], [0.138, 5.9, 6.536], [1.889, 1.726, 8.607], [3.426, 8.479, 12.608], [4.656, 7.613, 8.717], [1.358, 4.855, 10.388], [10.07, 6.728, 14.916], [8.026, 3.777, 9.862], [2.177, 0.62, 5.931], [10.296, 10.442, 9.213], [6.346, 5.738, 10.238], [2.016, 1.069, 12.003], [8.717, 2.11, 11.769], [8.821, 9.131, 5.854], [3.919, 3.954, 6.283], [5.776, 3.847, 8.331], [0.394, 7.495, 6.186], [2.238, 0.575, 7.539], [6.264, 9.827, 5.671], [5.665, 10.235, 11.636], [7.304, 8.705, 6.299], [3.312, 1.68, 11.23], [0.768, 6.144, 9.557], [10.136, 6.929, 13.314], [8.878, 0.07, 10.012], [7.057, 4.216, 12.238], [3.52, 7.846, 11.142], [2.807, 4.73, 11.123], [7.601, 5.665, 6.381], [6.919, 4.729, 9.135], [8.682, 0.502, 11.583], [4.785, 9.373, 12.712], [7.612, 5.646, 8.004], [3.798, 5.495, 10.098], [9.173, 5.46, 5.935], [10.025, 10.462, 12.383], [2.057, 3.175, 7.922], [10.387, 9.056, 6.342], [0.878, 9.811, 10.282], [5.102, 0.3, 6.327], [6.618, 5.746, 11.833], [5.566, 8.991, 8.677], [10.217, 6.825, 10.618], [1.065, 10.246, 11.843], [8.364, 3.631, 11.455], [7.103, 7.134, 5.844], [3.326, 3.258, 11.411], [1.957, 2.213, 5.508], [9.478, 6.284, 11.966], [1.336, 4.87, 6.025], [5.758, 9.5, 10.196], [7.914, 6.716, 12.039], [2.834, 5.378, 12.618], [2.013, 7.123, 9.163], [3.023, 1.44, 9.679], [7.216, 10.49, 12.092], [3.265, 4.258, 22.379], [10.991, 3.361, 16.002], [8.596, 6.777, 22.65], [1.657, 6.854, 24.896], [1.115, 8.089, 18.205], [5.486, 3.977, 22.043], [8.657, 5.489, 26.372], [10.407, 4.189, 26.001], [5.16, 1.605, 24.899], [5.16, 5.486, 26.368], [10.319, 5.336, 22.242], [8.957, 1.46, 22.871], [8.201, 4.81, 19.054], [5.492, 2.331, 20.823], [6.905, 9.438, 25.998], [6.91, 4.193, 25.999], [4.76, 3.7, 13.643], [6.552, 10.214, 22.34], [6.906, 7.966, 24.606], [9.289, 7.801, 15.829], [1.656, 1.604, 24.9], [3.412, 5.815, 21.271], [1.656, 8.294, 26.421], [8.655, 0.236, 26.376], [3.334, 0.45, 22.254], [8.417, 7.925, 20.775], [10.405, 9.44, 25.999], [3.408, 2.715, 24.615], [10.408, 2.716, 24.613], [8.654, 8.295, 26.418], [5.161, 3.046, 26.425], [1.31, 4.121, 22.345], [2.26, 1.423, 15.325], [5.268, 1.313, 22.807], [10.412, 6.938, 20.629], [5.154, 0.236, 26.371], [10.407, 7.965, 24.609], [3.407, 7.967, 24.609], [1.601, 1.349, 22.858], [8.657, 6.854, 24.894], [3.324, 7.629, 22.169], [1.689, 9.202, 15.532], [5.156, 6.854, 24.894], [3.408, 4.189, 26.001], [1.945, 9.473, 21.97], [1.658, 5.485, 26.369], [1.581, 6.831, 22.846], [6.849, 5.414, 22.332], [9.222, 5.298, 15.11], [10.023, 5.773, 17.935], [10.538, 0.138, 22.266], [2.6, 3.34, 17.607], [8.658, 3.046, 26.426], [7.151, 1.19, 21.084], [10.404, 5.437, 24.413], [4.793, 9.847, 18.107], [8.657, 1.603, 24.901], [4.694, 9.266, 22.556], [1.657, 3.043, 26.428], [3.4, 0.188, 24.414], [8.741, 9.438, 22.019], [3.407, 5.438, 24.415], [10.403, 0.187, 24.416], [5.48, 6.796, 16.894], [5.157, 8.294, 26.422], [6.904, 0.188, 24.415], [8.795, 2.498, 21.174], [6.605, 8.945, 20.624], [1.654, 0.235, 26.373], [6.909, 5.438, 24.411], [6.91, 2.716, 24.612], [3.406, 9.441, 25.999], [8.574, 4.168, 22.485], [5.53, 5.913, 15.09], [3.136, 5.092, 15.22], [7.481, 6.07, 17.506], [0.632, 6.666, 18.95], [4.75, 0.24, 20.538], [3.426, 8.428, 20.153], [8.196, 7.703, 17.21], [2.461, 7.616, 15.474], [1.996, 5.723, 19.11], [2.209, 0.386, 17.857], [4.239, 5.239, 13.934], [3.497, 2.47, 21.378], [8.524, 3.476, 17.326], [4.966, 4.908, 17.741], [5.317, 6.218, 12.607], [8.844, 8.162, 18.775], [7.436, 6.122, 20.439], [4.897, 2.329, 18.824], [9.377, 3.635, 15.81], [1.495, 0.326, 16.34], [3.607, 7.454, 16.726], [5.501, 7.502, 18.936], [7.184, 3.39, 19.927], [9.707, 4.32, 20.264], [1.072, 6.562, 15.472], [4.27, 3.306, 17.52], [4.76, 2.606, 16.084], [10.206, 1.221, 20.671], [8.762, 2.557, 14.705], [5.273, 6.7, 22.808], [4.944, 9.06, 19.56], [6.697, 8.364, 16.628]]}, "run_times": ["melt and quench of 2 cells with the learned potential PET-MAD, 64 runs (177 atoms): 2,318 to 9,558 s each on 4 vCPUs (AMD EPYC, Intel Xeon).", "r²SCAN relaxation, 124 runs (177 atoms): 171 to 2,116 s each on 16 vCPUs (AMD EPYC, Intel Xeon).", "HSE06 single point, 3 runs (177 atoms): 938 to 993 s each on 16 vCPUs (AMD EPYC)."]}